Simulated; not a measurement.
{"material": "amorphous Ti₀.₇Ba₀.₃O₁.₄₆N₀.₁₆ on GaN", "family": "amorphous insulators on GaN and silicon carbide", "design": {"channel": "GaN", "host": "Ti", "guest": "Ba", "share": 0.3, "nitrogen": 0.1}, "what": "one periodic stack of amorphous Ti₀.₇Ba₀.₃O₁.₄₆N₀.₁₆ and GaN(0001), with two interfaces", "formula": "Ba12Ga120Ti28H18N128O65", "method": "Quenched from the melt with the learned potential PET-MAD, and partly relaxed in r²SCAN with the channel's inner planes held. The barriers use this stack's line-up, HSE06 edges for the channel, and dielectric-dependent PBE0 edges for the vibrating glass. The channel is two mirrored halves, whose backs are capped with hydrogen and face each other across a gap.", "check_against_measurements": {"summary": "Barriers for holes were compared with 18 photoemission values from three groups, mostly of simple oxides on GaN. A change of insulator within one group's values was 0.63 eV off, against 1.03 eV for predicting no change, but among the metal oxides alone it was hardly better than predicting no change. Barriers for electrons failed the same check (1.6 eV off, no better than no change), and oxynitrides, the interface's own dipole and the other properties are unchecked.", "properties": {"barrier for holes": {"bar": "missed, with an error in a change of 0.63 eV, where 0.5 was allowed and predicting no change gives 1.03", "least_change_taken_as_resolved": "0.65 eV"}}, "failed": {"barrier for electrons": "an error in a change of 1.63 eV, against a bar of 0.50 and 1.60 for predicting no change"}}, "known_limit": "Against 12 measured cases on GaN and SiC, ten of this method's conduction edges were within about 0.8 eV, as often high as low. MgO's was about 3 eV too low, and that of an oxide of Al and Ti 1.5 eV too high. So a change in the barrier for electrons between insulators was no better than predicting none.", "caveats": ["By our own rule, a cell is partly crystallised if its cations' strongest Bragg peak is over half a perfect crystal's. Glassy ones have 0.15 to 0.4 of it, and some lie between.", "The hybrid's gaps of these glasses can miss those of real films by about 2 eV either way. Silica's is 9.9 eV against a measured 8.9 (Afanas'ev and Stesmans, 2000), and MgO's barriers on GaN are 2.3 eV for holes and 0.1 for electrons, against a measured 1.2 and 2.8 (Supardan and colleagues, 2019)."], "against_photoemission": "This very pair wasn't compared. In the check's TiO₂ on GaN, the insulator's conduction edge over the channel's valence edge is 0.53 eV above one group's measured value, and the barrier for holes is 0.34 eV above one group's measured value. Nitrogen moves the valence edge, and this design may miss by another amount.", "quench_ps": 13.8, "partly_crystallised": false, "strongest_bragg_peak_of_the_cations": 0.181, "barriers_ev": {"electrons": 1.631, "holes": -0.13}, "r2scan_gap_at_one_k_point_ev": 1.798, "largest_force_left_ev_angstrom": 0.18, "structure_from_learned_potential": {"lattice_angstrom": [[9.567, 5.524, 0.0], [-9.567, 5.524, 0.0], [0.0, 0.0, 48.013]], "sites_fractional": [["Ga", 0.9988, 0.4953, 0.5861], ["Ga", 0.1706, 0.8305, 0.5865], ["Ga", 0.0028, 0.9959, 0.5859], ["Ga", 0.1684, 0.3349, 0.5857], ["Ga", 0.3332, 0.6652, 0.5816], ["Ga", 0.3313, 0.1687, 0.5862], ["Ga", 0.4985, 0.499, 0.583], ["Ga", 0.6666, 0.8315, 0.5768], ["Ga", 0.4973, 0.997, 0.5832], ["Ga", 0.6658, 0.3333, 0.584], ["Ga", 0.8394, 0.6675, 0.5841], ["Ga", 0.8353, 0.1681, 0.5854], ["N", 0.1645, 0.6639, 0.5714], ["N", 0.3321, 1.0, 0.5721], ["N", 0.1639, 0.1664, 0.5713], ["N", 0.3327, 0.4987, 0.5696], ["N", 0.5011, 0.834, 0.5694], ["N", 0.4992, 0.3323, 0.5711], ["N", 0.6701, 0.6659, 0.5707], ["N", 0.8352, 0.0003, 0.5722], ["N", 0.6669, 0.1643, 0.5716], ["N", 0.8334, 0.4979, 0.5714], ["N", 0.0061, 0.8328, 0.5709], ["N", 0.9996, 0.3297, 0.5711], ["Ga", 0.165, 0.6663, 0.5305], ["Ga", 0.3319, 0.0001, 0.5309], ["Ga", 0.1666, 0.1672, 0.5309], ["Ga", 0.3323, 0.4987, 0.5297], ["Ga", 0.4988, 0.8336, 0.5286], ["Ga", 0.4993, 0.3322, 0.5304], ["Ga", 0.6673, 0.6646, 0.5293], ["Ga", 0.8364, 0.0027, 0.53], ["Ga", 0.6672, 0.1667, 0.5305], ["Ga", 0.8339, 0.4995, 0.5306], ["Ga", 0.0016, 0.8338, 0.5306], ["Ga", 0.0007, 0.3333, 0.5307], ["N", 0.0, 0.5, 0.5169], ["N", 0.1667, 0.8333, 0.5169], ["N", 0.0, 0.0, 0.5169], ["N", 0.1667, 0.3333, 0.5169], ["N", 0.3333, 0.6667, 0.5169], ["N", 0.3333, 0.1667, 0.5169], ["N", 0.5, 0.5, 0.5169], ["N", 0.6667, 0.8333, 0.5169], ["N", 0.5, 0.0, 0.5169], ["N", 0.6667, 0.3333, 0.5169], ["N", 0.8333, 0.6667, 0.5169], ["N", 0.8333, 0.1667, 0.5169], ["Ga", 0.0, 0.5, 0.4762], ["Ga", 0.1667, 0.8333, 0.4762], ["Ga", 0.0, 0.0, 0.4762], ["Ga", 0.1667, 0.3333, 0.4762], ["Ga", 0.3333, 0.6667, 0.4762], ["Ga", 0.3333, 0.1667, 0.4762], ["Ga", 0.5, 0.5, 0.4762], ["Ga", 0.6667, 0.8333, 0.4762], ["Ga", 0.5, 0.0, 0.4762], ["Ga", 0.6667, 0.3333, 0.4762], ["Ga", 0.8333, 0.6667, 0.4762], ["Ga", 0.8333, 0.1667, 0.4762], ["N", 0.1667, 0.6667, 0.4629], ["N", 0.3333, 1.0, 0.4629], ["N", 0.1667, 0.1667, 0.4629], ["N", 0.3333, 0.5, 0.4629], ["N", 0.5, 0.8333, 0.4629], ["N", 0.5, 0.3333, 0.4629], ["N", 0.6667, 0.6667, 0.4629], ["N", 0.8333, 1.0, 0.4629], ["N", 0.6667, 0.1667, 0.4629], ["N", 0.8333, 0.5, 0.4629], ["N", 0.0, 0.8333, 0.4629], ["N", 1.0, 0.3333, 0.4629], ["Ga", 0.1667, 0.6667, 0.4221], ["Ga", 0.3333, 1.0, 0.4221], ["Ga", 0.1667, 0.1667, 0.4221], ["Ga", 0.3333, 0.5, 0.4221], ["Ga", 0.5, 0.8333, 0.4221], ["Ga", 0.5, 0.3333, 0.4221], ["Ga", 0.6667, 0.6667, 0.4221], ["Ga", 0.8333, 1.0, 0.4221], ["Ga", 0.6667, 0.1667, 0.4221], ["Ga", 0.8333, 0.5, 0.4221], ["Ga", 0.0, 0.8333, 0.4221], ["Ga", 1.0, 0.3333, 0.4221], ["N", 0.0, 0.5, 0.4088], ["N", 0.1667, 0.8333, 0.4088], ["N", 0.0, 0.0, 0.4088], ["N", 0.1667, 0.3333, 0.4088], ["N", 0.3333, 0.6667, 0.4088], ["N", 0.3333, 0.1667, 0.4088], ["N", 0.5, 0.5, 0.4088], ["N", 0.6667, 0.8333, 0.4088], ["N", 0.5, 0.0, 0.4088], ["N", 0.6667, 0.3333, 0.4088], ["N", 0.8333, 0.6667, 0.4088], ["N", 0.8333, 0.1667, 0.4088], ["Ga", 0.0, 0.5, 0.368], ["Ga", 0.1667, 0.8333, 0.368], ["Ga", 0.0, 0.0, 0.368], ["Ga", 0.1667, 0.3333, 0.368], ["Ga", 0.3333, 0.6667, 0.368], ["Ga", 0.3333, 0.1667, 0.368], ["Ga", 0.5, 0.5, 0.368], ["Ga", 0.6667, 0.8333, 0.368], ["Ga", 0.5, 0.0, 0.368], ["Ga", 0.6667, 0.3333, 0.368], ["Ga", 0.8333, 0.6667, 0.368], ["Ga", 0.8333, 0.1667, 0.368], ["N", 0.1667, 0.6667, 0.3547], ["N", 0.3333, 1.0, 0.3547], ["N", 0.1667, 0.1667, 0.3547], ["N", 0.3333, 0.5, 0.3547], ["N", 0.5, 0.8333, 0.3547], ["N", 0.5, 0.3333, 0.3547], ["N", 0.6667, 0.6667, 0.3547], ["N", 0.8333, 1.0, 0.3547], ["N", 0.6667, 0.1667, 0.3547], ["N", 0.8333, 0.5, 0.3547], ["N", 0.0, 0.8333, 0.3547], ["N", 1.0, 0.3333, 0.3547], ["H", 0.3333, 1.0, 0.3334], ["H", 0.1667, 0.1667, 0.3334], ["H", 0.3333, 0.5, 0.3334], ["H", 0.5, 0.8333, 0.3334], ["H", 0.6667, 0.6667, 0.3334], ["H", 0.6667, 0.1667, 0.3334], ["H", 0.8333, 0.5, 0.3334], ["H", 0.0, 0.8333, 0.3334], ["H", 1.0, 0.3333, 0.3334], ["Ga", 0.0006, 0.502, 0.9991], ["Ga", 0.1684, 0.8375, 0.9993], ["Ga", 0.0014, 0.0074, 0.998], ["Ga", 0.1687, 0.3372, 0.0003], ["Ga", 0.334, 0.6697, 0.0007], ["Ga", 0.3334, 0.1686, 0.9997], ["Ga", 0.4973, 0.4992, 0.9997], ["Ga", 0.6665, 0.837, 0.9999], ["Ga", 0.4997, 0.0013, 0.0002], ["Ga", 0.6672, 0.3333, 0.9996], ["Ga", 0.8337, 0.6693, 0.0066], ["Ga", 0.8339, 0.1691, 0.0012], ["N", 0.1668, 0.6694, 0.0132], ["N", 0.333, 0.0024, 0.0131], ["N", 0.167, 0.1687, 0.0134], ["N", 0.3344, 0.5033, 0.0136], ["N", 0.4996, 0.835, 0.0137], ["N", 0.5022, 0.3361, 0.0128], ["N", 0.6649, 0.6666, 0.0132], ["N", 0.8335, 0.0009, 0.0131], ["N", 0.6675, 0.1684, 0.0141], ["N", 0.8338, 0.5017, 0.0132], ["N", 0.0006, 0.839, 0.0122], ["N", 0.0005, 0.3371, 0.0134], ["Ga", 0.1669, 0.667, 0.0539], ["Ga", 0.3338, 0.0007, 0.0539], ["Ga", 0.1669, 0.167, 0.0539], ["Ga", 0.3332, 0.5003, 0.0542], ["Ga", 0.4998, 0.8337, 0.0542], ["Ga", 0.5003, 0.3335, 0.0538], ["Ga", 0.6646, 0.6665, 0.0547], ["Ga", 0.8337, 0.0001, 0.0539], ["Ga", 0.6667, 0.1665, 0.0543], ["Ga", 0.8335, 0.4983, 0.0547], ["Ga", 0.0022, 0.8364, 0.0544], ["Ga", 0.0004, 0.3339, 0.0541], ["N", 0.0, 0.5, 0.0674], ["N", 0.1667, 0.8333, 0.0674], ["N", 0.0, 0.0, 0.0674], ["N", 0.1667, 0.3333, 0.0674], ["N", 0.3333, 0.6667, 0.0674], ["N", 0.3333, 0.1667, 0.0674], ["N", 0.5, 0.5, 0.0674], ["N", 0.6667, 0.8333, 0.0674], ["N", 0.5, 0.0, 0.0674], ["N", 0.6667, 0.3333, 0.0674], ["N", 0.8333, 0.6667, 0.0674], ["N", 0.8333, 0.1667, 0.0674], ["Ga", 0.0, 0.5, 0.1082], ["Ga", 0.1667, 0.8333, 0.1082], ["Ga", 0.0, 0.0, 0.1082], ["Ga", 0.1667, 0.3333, 0.1082], ["Ga", 0.3333, 0.6667, 0.1082], ["Ga", 0.3333, 0.1667, 0.1082], ["Ga", 0.5, 0.5, 0.1082], ["Ga", 0.6667, 0.8333, 0.1082], ["Ga", 0.5, 0.0, 0.1082], ["Ga", 0.6667, 0.3333, 0.1082], ["Ga", 0.8333, 0.6667, 0.1082], ["Ga", 0.8333, 0.1667, 0.1082], ["N", 0.1667, 0.6667, 0.1215], ["N", 0.3333, 1.0, 0.1215], ["N", 0.1667, 0.1667, 0.1215], ["N", 0.3333, 0.5, 0.1215], ["N", 0.5, 0.8333, 0.1215], ["N", 0.5, 0.3333, 0.1215], ["N", 0.6667, 0.6667, 0.1215], ["N", 0.8333, 1.0, 0.1215], ["N", 0.6667, 0.1667, 0.1215], ["N", 0.8333, 0.5, 0.1215], ["N", 0.0, 0.8333, 0.1215], ["N", 1.0, 0.3333, 0.1215], ["Ga", 0.1667, 0.6667, 0.1623], ["Ga", 0.3333, 1.0, 0.1623], ["Ga", 0.1667, 0.1667, 0.1623], ["Ga", 0.3333, 0.5, 0.1623], ["Ga", 0.5, 0.8333, 0.1623], ["Ga", 0.5, 0.3333, 0.1623], ["Ga", 0.6667, 0.6667, 0.1623], ["Ga", 0.8333, 1.0, 0.1623], ["Ga", 0.6667, 0.1667, 0.1623], ["Ga", 0.8333, 0.5, 0.1623], ["Ga", 0.0, 0.8333, 0.1623], ["Ga", 1.0, 0.3333, 0.1623], ["N", 0.0, 0.5, 0.1756], ["N", 0.1667, 0.8333, 0.1756], ["N", 0.0, 0.0, 0.1756], ["N", 0.1667, 0.3333, 0.1756], ["N", 0.3333, 0.6667, 0.1756], ["N", 0.3333, 0.1667, 0.1756], ["N", 0.5, 0.5, 0.1756], ["N", 0.6667, 0.8333, 0.1756], ["N", 0.5, 0.0, 0.1756], ["N", 0.6667, 0.3333, 0.1756], ["N", 0.8333, 0.6667, 0.1756], ["N", 0.8333, 0.1667, 0.1756], ["Ga", 0.0, 0.5, 0.2164], ["Ga", 0.1667, 0.8333, 0.2164], ["Ga", 0.0, 0.0, 0.2164], ["Ga", 0.1667, 0.3333, 0.2164], ["Ga", 0.3333, 0.6667, 0.2164], ["Ga", 0.3333, 0.1667, 0.2164], ["Ga", 0.5, 0.5, 0.2164], ["Ga", 0.6667, 0.8333, 0.2164], ["Ga", 0.5, 0.0, 0.2164], ["Ga", 0.6667, 0.3333, 0.2164], ["Ga", 0.8333, 0.6667, 0.2164], ["Ga", 0.8333, 0.1667, 0.2164], ["N", 0.1667, 0.6667, 0.2297], ["N", 0.3333, 1.0, 0.2297], ["N", 0.1667, 0.1667, 0.2297], ["N", 0.3333, 0.5, 0.2297], ["N", 0.5, 0.8333, 0.2297], ["N", 0.5, 0.3333, 0.2297], ["N", 0.6667, 0.6667, 0.2297], ["N", 0.8333, 1.0, 0.2297], ["N", 0.6667, 0.1667, 0.2297], ["N", 0.8333, 0.5, 0.2297], ["N", 0.0, 0.8333, 0.2297], ["N", 1.0, 0.3333, 0.2297], ["H", 0.3333, 1.0, 0.2509], ["H", 0.1667, 0.1667, 0.2509], ["H", 0.3333, 0.5, 0.2509], ["H", 0.5, 0.8333, 0.2509], ["H", 0.6667, 0.6667, 0.2509], ["H", 0.6667, 0.1667, 0.2509], ["H", 0.8333, 0.5, 0.2509], ["H", 0.0, 0.8333, 0.2509], ["H", 1.0, 0.3333, 0.2509], ["Ti", 0.0103, 0.1926, 0.945], ["Ti", 0.753, 0.1617, 0.7438], ["O", 0.3099, 0.181, 0.6234], ["O", 0.5551, 0.4169, 0.7108], ["Ti", 0.4972, 0.6729, 0.945], ["O", 0.4954, 0.5233, 0.6205], ["O", 0.4149, 0.5203, 0.6714], ["O", 0.1891, 0.588, 0.7563], ["Ti", 0.7521, 0.433, 0.7831], ["Ti", 0.6466, 0.1545, 0.6365], ["Ti", 0.1891, 0.2775, 0.8738], ["O", 0.8415, 0.1748, 0.9617], ["Ti", 0.5564, 0.5617, 0.7333], ["Ba", 0.5448, 0.1004, 0.8113], ["Ti", 0.3755, 0.6849, 0.7524], ["O", 0.1465, 0.4012, 0.8603], ["N", 0.0921, 0.0692, 0.7828], ["O", 0.071, 0.1175, 0.858], ["Ti", 0.3559, 0.8201, 0.649], ["O", 0.8222, 0.7142, 0.9219], ["O", 0.148, 0.0066, 0.6704], ["O", 0.6917, 0.5729, 0.8728], ["O", 0.5239, 0.5783, 0.8295], ["O", 0.5882, 0.2815, 0.86], ["Ba", 0.1663, 0.8109, 0.7788], ["O", 0.7933, 0.8774, 0.8782], ["O", 0.4745, 0.4994, 0.9605], ["O", 0.5105, 0.102, 0.725], ["O", 0.9902, 0.4608, 0.6231], ["O", 0.3338, 0.6739, 0.9607], ["O", 0.1639, 0.3381, 0.962], ["O", 0.0827, 0.8399, 0.8582], ["Ti", 0.015, 0.8145, 0.6416], ["O", 0.4993, 0.9875, 0.6223], ["O", 0.1314, 0.6758, 0.9121], ["O", 0.6238, 0.1519, 0.672], ["O", 0.3832, 0.544, 0.7247], ["N", 0.6558, 0.1732, 0.909], ["O", 0.5177, 0.3368, 0.9162], ["Ti", 0.4634, 0.69, 0.6913], ["O", 0.3195, 0.1865, 0.719], ["Ti", 0.514, 0.2779, 0.738], ["Ba", 0.3695, 0.656, 0.862], ["Ba", 0.906, 0.8814, 0.83], ["N", 0.1825, 0.3611, 0.6256], ["O", 0.4035, 0.1717, 0.771], ["O", 0.3549, 0.9258, 0.6767], ["Ti", 0.6254, 0.8635, 0.7849], ["O", 0.3178, 0.364, 0.7946], ["O", 0.6899, 0.3257, 0.9619], ["Ti", 0.3764, 0.3242, 0.938], ["Ti", 0.9567, 0.0426, 0.7571], ["O", 0.2832, 0.6541, 0.6688], ["N", 0.5807, 0.4489, 0.7616], ["Ti", 0.5267, 0.9981, 0.7001], ["O", 0.1798, 0.8136, 0.6266], ["O", 0.7139, 0.3153, 0.748], ["O", 0.3782, 0.3524, 0.862], ["Ti", 0.3452, 0.5261, 0.6373], ["Ti", 0.2619, 0.9555, 0.8541], ["Ba", 0.0797, 0.9328, 0.9145], ["Ti", 0.0043, 0.3304, 0.6448], ["O", 0.7959, 0.3183, 0.8016], ["O", 0.6598, 0.9081, 0.8199], ["N", 0.005, 0.9744, 0.6249], ["O", 0.0034, 0.0341, 0.9598], ["O", 0.9118, 0.5894, 0.7812], ["O", 0.038, 0.1841, 0.6643], ["Ti", 0.1686, 0.6779, 0.9465], ["O", 0.6326, 0.7037, 0.7048], ["O", 0.0089, 0.3987, 0.6779], ["O", 0.6467, 0.8092, 0.9625], ["O", 0.8221, 0.1721, 0.6257], ["N", 0.5222, 0.6775, 0.9086], ["O", 0.4226, 0.8178, 0.7793], ["Ti", 0.1807, 0.0166, 0.7096], ["O", 0.5212, 0.017, 0.9625], ["O", 0.5412, 0.8467, 0.6682], ["O", 0.1678, 0.8726, 0.7283], ["O", 0.9778, 0.1922, 0.9098], ["Ba", 0.6525, 0.4988, 0.6594], ["O", 0.1643, 0.8298, 0.9611], ["Ti", 0.2732, 0.1748, 0.7941], ["O", 0.3383, 0.048, 0.8881], ["Ba", 0.1524, 0.3179, 0.7108], ["O", 0.3555, 0.8721, 0.8436], ["N", 0.9362, 0.2025, 0.7521], ["O", 0.3372, 0.1867, 0.9618], ["Ba", 0.8129, 0.1132, 0.8712], ["O", 0.3646, 0.6878, 0.6191], ["Ba", 0.0529, 0.3799, 0.7949], ["Ti", 0.5586, 0.4435, 0.8496], ["O", 0.86, 0.678, 0.6219], ["O", 0.7997, 0.8926, 0.7717], ["Ba", 0.0795, 0.6373, 0.7021], ["O", 0.022, 0.0267, 0.7213], ["O", 0.6573, 0.0368, 0.7701], ["O", 0.6178, 0.4283, 0.8126], ["O", 0.6489, 0.3086, 0.6225], ["Ba", 0.8324, 0.4947, 0.9159], ["Ti", 0.5029, 0.5044, 0.7936], ["Ti", 0.7051, 0.7158, 0.8964], ["O", 0.7119, 0.048, 0.7121], ["Ba", 0.8275, 0.9426, 0.6798], ["O", 0.0094, 0.5281, 0.9611], ["Ti", 0.516, 0.2011, 0.893], ["Ti", 0.1476, 0.1284, 0.6433], ["N", 0.5274, 0.6566, 0.7694], ["Ti", 0.6693, 0.1626, 0.9466], ["O", 0.2356, 0.2572, 0.9133], ["O", 0.4295, 0.799, 0.7191], ["O", 0.2923, 0.0722, 0.8228], ["O", 0.9394, 0.7354, 0.6738]]}, "structure_after_r2scan": {"lattice_angstrom": [[9.567, 5.524, 0.0], [-9.567, 5.524, 0.0], [0.0, 0.0, 48.013]], "sites_fractional": [["Ga", 0.001, 0.4975, 0.5863], ["Ga", 0.1663, 0.83, 0.586], ["Ga", 0.0037, 0.9998, 0.5873], ["Ga", 0.1701, 0.3362, 0.587], ["Ga", 0.3337, 0.6657, 0.5821], ["Ga", 0.3309, 0.169, 0.5871], ["Ga", 0.4989, 0.4998, 0.5836], ["Ga", 0.6666, 0.8324, 0.5774], ["Ga", 0.4995, 0.9981, 0.5832], ["Ga", 0.666, 0.3336, 0.585], ["Ga", 0.8338, 0.6654, 0.5831], ["Ga", 0.8374, 0.1707, 0.5856], ["N", 0.166, 0.665, 0.5712], ["N", 0.3328, 0.0005, 0.5726], ["N", 0.1649, 0.1676, 0.5718], ["N", 0.3329, 0.4989, 0.5701], ["N", 0.501, 0.8344, 0.5693], ["N", 0.4997, 0.3326, 0.5716], ["N", 0.6668, 0.666, 0.57], ["N", 0.8354, 0.0016, 0.5725], ["N", 0.6683, 0.1663, 0.5715], ["N", 0.8337, 0.4976, 0.5715], ["N", 0.0017, 0.8341, 0.5711], ["N", 0.0023, 0.3316, 0.5714], ["Ga", 0.1653, 0.6663, 0.5307], ["Ga", 0.3321, 0.0004, 0.5313], ["Ga", 0.1666, 0.1675, 0.5314], ["Ga", 0.3322, 0.4985, 0.5302], ["Ga", 0.4987, 0.8335, 0.5289], ["Ga", 0.4994, 0.3322, 0.5309], ["Ga", 0.6666, 0.6648, 0.5293], ["Ga", 0.8366, 0.0029, 0.5304], ["Ga", 0.6675, 0.1672, 0.5307], ["Ga", 0.8338, 0.4991, 0.5308], ["Ga", 0.0011, 0.8344, 0.5308], ["Ga", 0.0014, 0.3336, 0.5311], ["N", 0.0, 0.5, 0.5169], ["N", 0.1667, 0.8333, 0.5169], ["N", 0.0, 0.0, 0.5169], ["N", 0.1667, 0.3333, 0.5169], ["N", 0.3333, 0.6667, 0.5169], ["N", 0.3333, 0.1667, 0.5169], ["N", 0.5, 0.5, 0.5169], ["N", 0.6667, 0.8333, 0.5169], ["N", 0.5, 0.0, 0.5169], ["N", 0.6667, 0.3333, 0.5169], ["N", 0.8333, 0.6667, 0.5169], ["N", 0.8333, 0.1667, 0.5169], ["Ga", 0.0, 0.5, 0.4762], ["Ga", 0.1667, 0.8333, 0.4762], ["Ga", 0.0, 0.0, 0.4762], ["Ga", 0.1667, 0.3333, 0.4762], ["Ga", 0.3333, 0.6667, 0.4762], ["Ga", 0.3333, 0.1667, 0.4762], ["Ga", 0.5, 0.5, 0.4762], ["Ga", 0.6667, 0.8333, 0.4762], ["Ga", 0.5, 0.0, 0.4762], ["Ga", 0.6667, 0.3333, 0.4762], ["Ga", 0.8333, 0.6667, 0.4762], ["Ga", 0.8333, 0.1667, 0.4762], ["N", 0.1667, 0.6667, 0.4629], ["N", 0.3333, 1.0, 0.4629], ["N", 0.1667, 0.1667, 0.4629], ["N", 0.3333, 0.5, 0.4629], ["N", 0.5, 0.8333, 0.4629], ["N", 0.5, 0.3333, 0.4629], ["N", 0.6667, 0.6667, 0.4629], ["N", 0.8333, 1.0, 0.4629], ["N", 0.6667, 0.1667, 0.4629], ["N", 0.8333, 0.5, 0.4629], ["N", 0.0, 0.8333, 0.4629], ["N", 1.0, 0.3333, 0.4629], ["Ga", 0.1667, 0.6667, 0.4221], ["Ga", 0.3333, 1.0, 0.4221], ["Ga", 0.1667, 0.1667, 0.4221], ["Ga", 0.3333, 0.5, 0.4221], ["Ga", 0.5, 0.8333, 0.4221], ["Ga", 0.5, 0.3333, 0.4221], ["Ga", 0.6667, 0.6667, 0.4221], ["Ga", 0.8333, 1.0, 0.4221], ["Ga", 0.6667, 0.1667, 0.4221], ["Ga", 0.8333, 0.5, 0.4221], ["Ga", 0.0, 0.8333, 0.4221], ["Ga", 1.0, 0.3333, 0.4221], ["N", 0.0, 0.5, 0.4088], ["N", 0.1667, 0.8333, 0.4088], ["N", 0.0, 0.0, 0.4088], ["N", 0.1667, 0.3333, 0.4088], ["N", 0.3333, 0.6667, 0.4088], ["N", 0.3333, 0.1667, 0.4088], ["N", 0.5, 0.5, 0.4088], ["N", 0.6667, 0.8333, 0.4088], ["N", 0.5, 0.0, 0.4088], ["N", 0.6667, 0.3333, 0.4088], ["N", 0.8333, 0.6667, 0.4088], ["N", 0.8333, 0.1667, 0.4088], ["Ga", 0.0, 0.5, 0.368], ["Ga", 0.1667, 0.8333, 0.368], ["Ga", 0.0, 0.0, 0.368], ["Ga", 0.1667, 0.3333, 0.368], ["Ga", 0.3333, 0.6667, 0.368], ["Ga", 0.3333, 0.1667, 0.368], ["Ga", 0.5, 0.5, 0.368], ["Ga", 0.6667, 0.8333, 0.368], ["Ga", 0.5, 0.0, 0.368], ["Ga", 0.6667, 0.3333, 0.368], ["Ga", 0.8333, 0.6667, 0.368], ["Ga", 0.8333, 0.1667, 0.368], ["N", 0.1667, 0.6667, 0.3547], ["N", 0.3333, 1.0, 0.3547], ["N", 0.1667, 0.1667, 0.3547], ["N", 0.3333, 0.5, 0.3547], ["N", 0.5, 0.8333, 0.3547], ["N", 0.5, 0.3333, 0.3547], ["N", 0.6667, 0.6667, 0.3547], ["N", 0.8333, 1.0, 0.3547], ["N", 0.6667, 0.1667, 0.3547], ["N", 0.8333, 0.5, 0.3547], ["N", 0.0, 0.8333, 0.3547], ["N", 1.0, 0.3333, 0.3547], ["H", 0.3333, 1.0, 0.3334], ["H", 0.1667, 0.1667, 0.3334], ["H", 0.3333, 0.5, 0.3334], ["H", 0.5, 0.8333, 0.3334], ["H", 0.6667, 0.6667, 0.3334], ["H", 0.6667, 0.1667, 0.3334], ["H", 0.8333, 0.5, 0.3334], ["H", 0.0, 0.8333, 0.3334], ["H", 1.0, 0.3333, 0.3334], ["Ga", 0.0002, 0.5002, 0.9991], ["Ga", 0.1684, 0.8362, 0.9996], ["Ga", 0.001, 0.0076, 0.9967], ["Ga", 0.1684, 0.3363, 0.0002], ["Ga", 0.3338, 0.6686, 0.0005], ["Ga", 0.3329, 0.1667, 0.0007], ["Ga", 0.4969, 0.4969, 0.9995], ["Ga", 0.6661, 0.8352, 0.9996], ["Ga", 0.5009, 0.9999, 0.0003], ["Ga", 0.6677, 0.3315, 0.9989], ["Ga", 0.8335, 0.6684, 0.0053], ["Ga", 0.8369, 0.1682, 0.9994], ["N", 0.1667, 0.6679, 0.0134], ["N", 0.3338, 0.0008, 0.0134], ["N", 0.1659, 0.1676, 0.0135], ["N", 0.3345, 0.5023, 0.0136], ["N", 0.4997, 0.833, 0.0139], ["N", 0.5029, 0.3347, 0.0129], ["N", 0.6646, 0.6647, 0.0131], ["N", 0.8338, 1.0, 0.0126], ["N", 0.6702, 0.1677, 0.0137], ["N", 0.8338, 0.5011, 0.0129], ["N", 0.0003, 0.839, 0.0119], ["N", 0.0008, 0.3355, 0.0132], ["Ga", 0.1669, 0.6667, 0.0538], ["Ga", 0.334, 0.0003, 0.0539], ["Ga", 0.1662, 0.1667, 0.0537], ["Ga", 0.3331, 0.5002, 0.054], ["Ga", 0.4998, 0.8334, 0.0541], ["Ga", 0.5008, 0.3336, 0.0537], ["Ga", 0.6648, 0.6663, 0.0543], ["Ga", 0.8338, 0.0004, 0.0534], ["Ga", 0.6675, 0.1666, 0.0538], ["Ga", 0.8333, 0.4985, 0.0542], ["Ga", 0.0017, 0.8363, 0.0539], ["Ga", 1.0, 0.3334, 0.0538], ["N", 0.0, 0.5, 0.0674], ["N", 0.1667, 0.8333, 0.0674], ["N", 0.0, 0.0, 0.0674], ["N", 0.1667, 0.3333, 0.0674], ["N", 0.3333, 0.6667, 0.0674], ["N", 0.3333, 0.1667, 0.0674], ["N", 0.5, 0.5, 0.0674], ["N", 0.6667, 0.8333, 0.0674], ["N", 0.5, 0.0, 0.0674], ["N", 0.6667, 0.3333, 0.0674], ["N", 0.8333, 0.6667, 0.0674], ["N", 0.8333, 0.1667, 0.0674], ["Ga", 0.0, 0.5, 0.1082], ["Ga", 0.1667, 0.8333, 0.1082], ["Ga", 0.0, 0.0, 0.1082], ["Ga", 0.1667, 0.3333, 0.1082], ["Ga", 0.3333, 0.6667, 0.1082], ["Ga", 0.3333, 0.1667, 0.1082], ["Ga", 0.5, 0.5, 0.1082], ["Ga", 0.6667, 0.8333, 0.1082], ["Ga", 0.5, 0.0, 0.1082], ["Ga", 0.6667, 0.3333, 0.1082], ["Ga", 0.8333, 0.6667, 0.1082], ["Ga", 0.8333, 0.1667, 0.1082], ["N", 0.1667, 0.6667, 0.1215], ["N", 0.3333, 1.0, 0.1215], ["N", 0.1667, 0.1667, 0.1215], ["N", 0.3333, 0.5, 0.1215], ["N", 0.5, 0.8333, 0.1215], ["N", 0.5, 0.3333, 0.1215], ["N", 0.6667, 0.6667, 0.1215], ["N", 0.8333, 1.0, 0.1215], ["N", 0.6667, 0.1667, 0.1215], ["N", 0.8333, 0.5, 0.1215], ["N", 0.0, 0.8333, 0.1215], ["N", 1.0, 0.3333, 0.1215], ["Ga", 0.1667, 0.6667, 0.1623], ["Ga", 0.3333, 1.0, 0.1623], ["Ga", 0.1667, 0.1667, 0.1623], ["Ga", 0.3333, 0.5, 0.1623], ["Ga", 0.5, 0.8333, 0.1623], ["Ga", 0.5, 0.3333, 0.1623], ["Ga", 0.6667, 0.6667, 0.1623], ["Ga", 0.8333, 1.0, 0.1623], ["Ga", 0.6667, 0.1667, 0.1623], ["Ga", 0.8333, 0.5, 0.1623], ["Ga", 0.0, 0.8333, 0.1623], ["Ga", 1.0, 0.3333, 0.1623], ["N", 0.0, 0.5, 0.1756], ["N", 0.1667, 0.8333, 0.1756], ["N", 0.0, 0.0, 0.1756], ["N", 0.1667, 0.3333, 0.1756], ["N", 0.3333, 0.6667, 0.1756], ["N", 0.3333, 0.1667, 0.1756], ["N", 0.5, 0.5, 0.1756], ["N", 0.6667, 0.8333, 0.1756], ["N", 0.5, 0.0, 0.1756], ["N", 0.6667, 0.3333, 0.1756], ["N", 0.8333, 0.6667, 0.1756], ["N", 0.8333, 0.1667, 0.1756], ["Ga", 0.0, 0.5, 0.2164], ["Ga", 0.1667, 0.8333, 0.2164], ["Ga", 0.0, 0.0, 0.2164], ["Ga", 0.1667, 0.3333, 0.2164], ["Ga", 0.3333, 0.6667, 0.2164], ["Ga", 0.3333, 0.1667, 0.2164], ["Ga", 0.5, 0.5, 0.2164], ["Ga", 0.6667, 0.8333, 0.2164], ["Ga", 0.5, 0.0, 0.2164], ["Ga", 0.6667, 0.3333, 0.2164], ["Ga", 0.8333, 0.6667, 0.2164], ["Ga", 0.8333, 0.1667, 0.2164], ["N", 0.1667, 0.6667, 0.2297], ["N", 0.3333, 1.0, 0.2297], ["N", 0.1667, 0.1667, 0.2297], ["N", 0.3333, 0.5, 0.2297], ["N", 0.5, 0.8333, 0.2297], ["N", 0.5, 0.3333, 0.2297], ["N", 0.6667, 0.6667, 0.2297], ["N", 0.8333, 1.0, 0.2297], ["N", 0.6667, 0.1667, 0.2297], ["N", 0.8333, 0.5, 0.2297], ["N", 0.0, 0.8333, 0.2297], ["N", 1.0, 0.3333, 0.2297], ["H", 0.3333, 1.0, 0.2509], ["H", 0.1667, 0.1667, 0.2509], ["H", 0.3333, 0.5, 0.2509], ["H", 0.5, 0.8333, 0.2509], ["H", 0.6667, 0.6667, 0.2509], ["H", 0.6667, 0.1667, 0.2509], ["H", 0.8333, 0.5, 0.2509], ["H", 0.0, 0.8333, 0.2509], ["H", 1.0, 0.3333, 0.2509], ["Ti", 0.0329, 0.1999, 0.9408], ["Ti", 0.7535, 0.16, 0.7517], ["O", 0.307, 0.1794, 0.6241], ["O", 0.567, 0.4125, 0.7156], ["Ti", 0.4951, 0.6679, 0.9458], ["O", 0.4999, 0.522, 0.6212], ["O", 0.4309, 0.5054, 0.6728], ["O", 0.1889, 0.5883, 0.7531], ["Ti", 0.7437, 0.4315, 0.7909], ["Ti", 0.6577, 0.1566, 0.6374], ["Ti", 0.1532, 0.286, 0.8762], ["O", 0.8507, 0.1748, 0.9602], ["Ti", 0.5611, 0.5521, 0.7368], ["Ba", 0.5376, 0.1072, 0.8155], ["Ti", 0.3744, 0.6832, 0.7525], ["O", 0.1564, 0.4353, 0.8625], ["N", 0.0828, 0.0427, 0.7867], ["O", 0.0364, 0.1573, 0.8527], ["Ti", 0.428, 0.8248, 0.6501], ["O", 0.8096, 0.6806, 0.9256], ["O", 0.1758, 0.0615, 0.6773], ["O", 0.6766, 0.547, 0.876], ["O", 0.5163, 0.5661, 0.8331], ["O", 0.5597, 0.2596, 0.8637], ["Ba", 0.1576, 0.7989, 0.7784], ["O", 0.8098, 0.857, 0.8823], ["O", 0.468, 0.491, 0.9608], ["O", 0.4981, 0.103, 0.7248], ["O", 0.9977, 0.4662, 0.6232], ["O", 0.3311, 0.6707, 0.9608], ["O", 0.1694, 0.34, 0.9619], ["O", 0.0683, 0.8439, 0.8608], ["Ti", 0.9889, 0.8073, 0.6373], ["O", 0.5198, 0.986, 0.6218], ["O", 0.1194, 0.6717, 0.9127], ["O", 0.6424, 0.1446, 0.6733], ["O", 0.3914, 0.542, 0.7253], ["N", 0.6486, 0.1593, 0.9101], ["O", 0.4933, 0.3166, 0.9179], ["Ti", 0.4755, 0.6705, 0.694], ["O", 0.3163, 0.2106, 0.7296], ["Ti", 0.5064, 0.2707, 0.7439], ["Ba", 0.3857, 0.6738, 0.8601], ["Ba", 0.8813, 0.8395, 0.8287], ["N", 0.1884, 0.3584, 0.6273], ["O", 0.395, 0.1499, 0.7765], ["O", 0.3816, 0.9141, 0.6748], ["Ti", 0.6091, 0.8516, 0.7893], ["O", 0.3008, 0.3515, 0.7973], ["O", 0.6895, 0.319, 0.9615], ["Ti", 0.3584, 0.3113, 0.9394], ["Ti", 0.9488, 0.0348, 0.7626], ["O", 0.3208, 0.648, 0.6686], ["N", 0.5711, 0.4398, 0.7666], ["Ti", 0.5373, 0.0026, 0.7034], ["O", 0.1441, 0.8046, 0.624], ["O", 0.7015, 0.3011, 0.7571], ["O", 0.3507, 0.3458, 0.8675], ["Ti", 0.3539, 0.5215, 0.6397], ["Ti", 0.2485, 0.9493, 0.8557], ["Ba", 0.0642, 0.9038, 0.9161], ["Ti", 0.0115, 0.34, 0.6471], ["O", 0.8022, 0.3311, 0.8102], ["O", 0.6309, 0.8787, 0.8255], ["N", 0.006, 0.9866, 0.6268], ["O", 0.0034, 0.0363, 0.9586], ["O", 0.8831, 0.6053, 0.7907], ["O", 0.0329, 0.1959, 0.6665], ["Ti", 0.1641, 0.6721, 0.9467], ["O", 0.6456, 0.6927, 0.7081], ["O", 0.0246, 0.425, 0.6786], ["O", 0.648, 0.8048, 0.9625], ["O", 0.8299, 0.1794, 0.6254], ["N", 0.5226, 0.6739, 0.9095], ["O", 0.4145, 0.8134, 0.7796], ["Ti", 0.1849, 0.044, 0.7158], ["O", 0.5229, 0.0089, 0.9629], ["O", 0.5788, 0.8372, 0.6679], ["O", 0.1742, 0.8885, 0.7285], ["O", 0.9852, 0.2284, 0.9063], ["Ba", 0.6584, 0.494, 0.6625], ["O", 0.1605, 0.8231, 0.9617], ["Ti", 0.264, 0.1648, 0.7972], ["O", 0.3265, 0.0197, 0.8912], ["Ba", 0.1314, 0.3317, 0.7169], ["O", 0.3273, 0.86, 0.8404], ["N", 0.9354, 0.1998, 0.7605], ["O", 0.33, 0.1783, 0.9631], ["Ba", 0.7822, 0.0651, 0.8738], ["O", 0.3718, 0.6846, 0.6193], ["Ba", 0.0474, 0.3497, 0.8083], ["Ti", 0.5283, 0.4215, 0.8539], ["O", 0.828, 0.6703, 0.6209], ["O", 0.7877, 0.8858, 0.7773], ["Ba", 0.131, 0.6949, 0.6927], ["O", 0.0164, 0.0353, 0.7262], ["O", 0.6523, 0.0339, 0.7774], ["O", 0.5864, 0.3973, 0.8172], ["O", 0.6499, 0.3059, 0.6235], ["Ba", 0.836, 0.472, 0.9125], ["Ti", 0.4873, 0.4923, 0.7968], ["Ti", 0.7028, 0.6931, 0.8993], ["O", 0.7133, 0.0524, 0.7188], ["Ba", 0.8433, 0.9461, 0.6839], ["O", 0.0094, 0.5202, 0.9612], ["Ti", 0.4979, 0.1785, 0.8965], ["Ti", 0.1535, 0.1448, 0.6457], ["N", 0.5143, 0.6464, 0.7732], ["Ti", 0.6731, 0.1552, 0.9474], ["O", 0.1996, 0.2249, 0.9172], ["O", 0.4435, 0.7978, 0.7187], ["O", 0.287, 0.0895, 0.8296], ["O", 0.9419, 0.7552, 0.6722]]}, "definitions": "The barrier for holes is the channel's valence edge less the insulator's, and that for electrons is the insulator's conduction edge less the channel's. By our own rule, the glass's valence edge passes over one filled level for every 20 anions, which in oxides usually puts it 0.2 to 0.7 eV under the highest, and with nitrogen can put it further. Its conduction edge passes over up to as many empty levels that are spread over fewer than ten atoms.", "run_times": ["r²SCAN and HSE06 on the channel's crystal (4 atoms): 11 s on 16 vCPUs (Intel Xeon).", "melt, quench and vibrations of the glass with PET-MAD, 6 runs (97 atoms): 1,449 to 1,665 s each on 4 vCPUs (AMD EPYC).", "r²SCAN relaxation of the glass in the DFT code, 6 runs (97 atoms): 287 to 1,271 s each on 16 vCPUs (Intel Xeon).", "levels of the glass in the DFT code, once with HSE06 and twice with dielectric-dependent PBE0, 6 runs (97 atoms): 453 to 743 s each on 16 vCPUs (Intel Xeon).", "melt and quench of the insulator on the channel with PET-MAD, 10 runs (281 atoms): 1,056 to 3,447 s each on 16 vCPUs (AMD EPYC).", "r²SCAN relaxation of the stack in the DFT code, 10 runs (371 atoms): 430 to 963 s each on 16 vCPUs (Intel Xeon)."]}